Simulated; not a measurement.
{"formula": "RhPd", "space_group": "P3m1", "property": "relaxed structure and formation energy", "method": {"name": "r²SCAN", "program": "dft", "known_error": "On alloys and other crystals with few anions or none in our tests, it missed measured formation enthalpies by 0.05 eV per atom and volumes by 1.5% on average. Its competing phases and elements may have used any of our builds. Put on one zero, their energies agreed within 0.13 meV per atom in nine of ten, but about one magnetic run in fifty ended in another state."}, "notes": ["A learned potential took the relaxation's first steps, and DFT finished it. No distortion of lower symmetry was looked for, except any that an order of spins or orbitals brings, so the crystal may be unstable against one.", "The hull is built from a list of measured and predicted phases of these elements, in the same method. Most of those were relaxed by a learned potential and then loosely by DFT, which in a few left the potential's cell as it was.", "In our tests the cohesive energies of 22 transition metals missed by 0.4 eV per atom on average, and a compound carries its elements' errors in proportion.", "The states at the Fermi level are averaged over about 0.1 eV.", "A label such as Rh1 counts that element's sites, in the structure's order.", "The formation energy is relative to fcc Rh and fcc Pd (ferromagnetic in r²SCAN, unlike the real metal; the moments lower that metal by about 10 meV per Pd atom)."], "caution": "Some of these results are doubtful; see the notes after them.", "structure": {"cell": {"a": 2.724, "c": 8.922}, "sites": [["Rh", "1a", 0, 0, 0], ["Rh", "1b", "1/3", "2/3", 0.2364], ["Pd", "1a", 0, 0, 0.4892], ["Pd", "1c", "2/3", "1/3", 0.7484]], "relaxed_in": "r²SCAN", "before_relaxation": {"source": "a calculated one from the Alexandria database", "space_group": "P3m1", "cell": {"a": 2.75, "c": 9.018}, "sites": [["Rh", "1a", 0, 0, 0], ["Rh", "1b", "1/3", "2/3", 0.238], ["Pd", "1a", 0, 0, 0.4903], ["Pd", "1c", "2/3", "1/3", 0.7486]]}}, "values": {"formation_energy_eV_per_atom": 0.059, "energy_above_hull_meV_per_atom": 59, "cohesive_energy_eV_per_atom": 4.71, "band_gap_eV": 0.0, "states_at_fermi_level_per_eV_per_atom": 1.57, "unenhanced_sommerfeld_coefficient_mJ_per_K2_per_mol_of_atoms": 3.69, "density_g_per_cm3": 12.13, "volume_Å3_per_atom": 14.33, "magnetic_order": "none", "kind_of_order_is_decided_in_this_method": false, "list_of_orders": [{"order": "parallel spins (0.7 μB on Rh and 0.3 μB on Pd)", "energy_meV_per_magnetic_atom": -1.9}, {"order": "no moments", "energy_meV_per_magnetic_atom": 0}, {"order": "spins opposed in all of the Pd2–Rh2 pairs at 4.83 Å (0.6 μB on Rh and 0.2 μB on only half of the Pd)", "energy_meV_per_magnetic_atom": 0.5}, {"order": "parallel spins (0.3 μB on Rh and 0.2 μB on Pd)", "energy_meV_per_magnetic_atom": 4.0}], "dimensions_of_bonding": 3, "is_polar": true, "nearest_neighbours_Å": {"Rh–Rh": 2.63, "Pd–Pd": 2.72}, "neighbours": {"Rh1": "9 Rh (3 at 2.63 and 6 at 2.72 Å) and 3 Pd at 2.74 Å [cuboctahedron]", "Rh2": "9 Rh (3 at 2.63 and 6 at 2.72 Å) and 3 Pd at 2.75 Å [anticuboctahedron]", "Pd1": "9 Pd (6 at 2.72 and 3 at 2.80 Å) and 3 Rh at 2.75 Å [cuboctahedron]", "Pd2": "9 Pd (6 at 2.72 and 3 at 2.80 Å) and 3 Rh at 2.74 Å [anticuboctahedron]"}, "lowest_mixture_of_other_formulas": [{"formula": "Pd", "share_of_atoms": 0.5}, {"formula": "Rh", "share_of_atoms": 0.5}], "energy_above_that_mixture_meV_per_atom": 59}, "notes_on_the_results": {"notes": ["Another structure of this formula, one from Alexandria in space group R-3m, lies 16 meV per atom below the crystal. That structure has a formation energy of 0.043 eV per atom and 14.4 Å³ per atom, and is listed with 4 atoms in its primitive cell. On its own mesh of k-points, that structure's gap is zero in r²SCAN.", "The magnetic order is undecided, since the lowest states are too close to rank with confidence. One of them has a net moment of 0.9 μB per formula unit, and the values are for another.", "This is the lowest state found from 32 collinear starts. The list's distances and energies, per Rh, are from rougher runs with fewer k-points, on the structure relaxed from parallel spins. With the two compared states relaxed and with the full k-points, the lowest of them loses its moments."]}, "run_times": {"relaxation_and_ground_state": ["The learned potential PET-MAD, first guess at the structure, which DFT may not use (4 atoms): 16 s on 4 vCPUs (AMD EPYC).", "r²SCAN single point, 23 runs: from 10 s (4 atoms, 676 k-points, light settings) to 50 s (8 atoms, 338 k-points, spin-polarised, light settings) on 4 vCPUs (Intel Xeon), summing to 8.6 min.", "r²SCAN single point, 20 runs (8 atoms, spin-polarised, light settings): from 7 s (392 k-points) to 29 s (384 k-points) on 16 vCPUs, summing to 5.4 min.", "r²SCAN relaxation (4 atoms, 960 k-points, 4 steps): 21 s on 4 vCPUs (Intel Xeon).", "r²SCAN relaxation, 7 runs: from 9 s (4 atoms, 960 k-points, spin-polarised, 2 steps) to 23 s (8 atoms, 441 k-points, spin-polarised, 3 steps) on 16 vCPUs, summing to 2.0 min.", "r²SCAN single point (4 atoms, 676 k-points, spin-polarised, light settings): 37 s on 4 vCPUs (Intel Xeon).", "r²SCAN single point with band energies (4 atoms, 980 k-points, bands at 437 k-points): 39 s on 4 vCPUs (Intel Xeon).", "Together these used 2.7 vCPU-hours."]}}